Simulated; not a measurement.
{"material": "amorphous Ge₂₈Sb₁₆Te₅₆", "family": "selector and phase-change alloys", "design": {"base": "Te", "second": "Ge", "second_percent": 28, "third": "Sb", "third_percent": 16, "fourth": null, "fourth_percent": 0}, "nominal_atomic_percent": {"Ge": 28.0, "Sb": 16.0, "Te": 56.0}, "method": "One cell of this glass, which learned potentials quenched from the melt and DFT then relaxed. One cell's values scatter about the glass's. The melts were cooled under a load, which was chosen to bring six trial glasses near their measured densities. So fast a quench leaves more disorder than a real glass has, and the composition may really crystallise or unmix. VASP then calculated the cells in r²SCAN+rVV10 at one k-point, without spin. A cell counts as relaxed if no force is over 0.15 eV/Å. A learned potential proposes how the ions follow a strain or a field, and directions in which it slides are pinned. That can leave one cell's modulus a fifth too high. The moduli are Voigt's averages, an upper bound. Neighbours are counted within 0.4 Å of the sum of their covalent radii but not across four-membered rings, and their means are over the atoms. The mean bond length averages each kind of bond's median. The formation energy is from the elements' crystals and molecules, whose runs had their own cutoff and k-meshes, with no correction. The electrons' responses are plain r²SCAN's. The spectrum is of independent electrons on a finer mesh, with the empty bands raised by HSE06's shift. Tauc's line is fitted where α is 100,000 to 400,000 per cm. The index is at 1550 nm, from that spectrum alone. The index leaves out the defects' absorption, below the Tauc gap or under 0.25 eV in r²SCAN. A nearly gapless cell's index can be a fifth from the others'.", "check_against_measurements": {"summary": "Against measurements on chalcogenide films and glasses, this method's mean error, and its root-mean-square error in a change, were: density 3% low and 4% (32 cases, and 1 with no value); Young's modulus 14% low and 20% (32 cases); index 7% high and 11% (18 cases); dielectric constant κ 4% high and 24% (8 cases, and 2 with no value); Tauc gap 22% low and 29% (27 cases). Over amorphous materials of all sorts, they were 1% high and 2% for 50 bond lengths, and 1% high and 13% for 53 coordination numbers. Between like materials the Tauc gap did no better than predicting no change. There were too few cases to judge dielectric constant κ. No formation energy or thermal conductivity was compared.", "properties": {"density": {"bar": "met", "least_change_taken_as_resolved": "10%"}, "Young's modulus": {"bar": "missed, with an error in a change of 20%, against a bar of 13% and 44% for predicting no change", "least_change_taken_as_resolved": "22%"}, "refractive index": {"bar": "missed, with an error in a change of 11%, against a bar of 3.5% and 22% for predicting no change", "least_change_taken_as_resolved": "13%"}, "mean bond length": {"bar": "missed, with an error in a change of 2.7% among films, against a bar of 2% and 22% for predicting no change", "least_change_taken_as_resolved": "4%"}, "mean coordination number": {"bar": "missed, with an error in a change of 13% (15% among films), against a bar of 10% and 69% for predicting no change", "least_change_taken_as_resolved": "17%"}}, "failed": {"Tauc gap, between like materials": "an error in a change of 29%, against a bar of 9% and 24% for predicting no change"}}, "atoms_in_the_cell": {"Ge": 28, "Sb": 16, "Te": 56}, "density_g_per_cm3": 5.718, "youngs_modulus_gpa": 20.781, "mean_coordination": 2.88, "mean_bond_length_angstrom": 2.802, "formation_energy_ev_per_atom": 0.046, "bulk_modulus_gpa": 21.396, "shear_modulus_gpa": 7.765, "failures": [], "structure_from_the_learned_potential": {"cubic_cell_side_angstrom": 14.655, "positions_angstrom": {"Ge": [[6.292, 3.192, 5.655], [4.057, 9.777, 14.593], [0.533, 1.378, 9.542], [1.75, 6.512, 6.206], [5.49, 2.185, 9.379], [5.134, 12.122, 14.645], [0.87, 2.017, 12.091], [6.268, 12.476, 9.989], [5.706, 10.259, 4.953], [13.173, 5.376, 13.052], [8.771, 14.121, 1.455], [1.888, 4.914, 2.281], [3.805, 11.616, 6.472], [8.952, 6.754, 12.034], [3.137, 8.739, 11.102], [13.475, 8.477, 4.685], [9.119, 8.917, 4.337], [3.279, 12.797, 13.089], [12.418, 0.332, 0.152], [13.802, 12.602, 3.958], [1.855, 9.91, 3.232], [14.146, 2.114, 1.184], [6.258, 14.121, 0.987], [8.12, 7.323, 6.037], [9.468, 6.535, 8.077], [2.977, 11.583, 8.854], [11.185, 7.908, 1.104], [13.519, 13.106, 11.013]], "Sb": [[7.223, 3.213, 14.355], [5.409, 6.324, 3.64], [9.133, 10.025, 9.77], [11.093, 4.026, 14.17], [4.248, 5.597, 12.234], [9.725, 11.68, 4.823], [11.025, 1.479, 4.249], [9.776, 3.022, 10.93], [7.104, 0.358, 4.749], [9.023, 2.525, 8.105], [1.306, 5.039, 9.916], [13.576, 3.761, 6.709], [10.404, 12.446, 12.97], [3.392, 2.064, 0.584], [8.261, 9.41, 14.287], [12.551, 14.07, 7.362]], "Te": [[3.09, 8.135, 1.785], [11.146, 7.236, 3.647], [7.741, 10.65, 6.77], [11.45, 13.55, 2.719], [7.193, 12.39, 3.447], [1.693, 6.815, 12.654], [7.906, 5.128, 4.376], [12.16, 3.591, 2.156], [12.746, 2.346, 9.034], [5.483, 8.244, 12.994], [12.666, 11.443, 6.12], [4.229, 0.985, 7.381], [4.998, 4.692, 0.663], [10.45, 10.442, 1.216], [7.068, 8.859, 2.657], [1.757, 9.282, 5.778], [0.024, 5.982, 4.122], [10.843, 13.175, 10.247], [3.627, 2.793, 11.189], [11.036, 8.736, 8.145], [1.385, 2.336, 3.077], [10.428, 9.299, 12.221], [3.027, 12.19, 2.802], [13.389, 7.653, 14.455], [13.697, 10.37, 10.906], [7.148, 11.789, 12.978], [13.976, 10.103, 2.523], [7.334, 4.365, 11.72], [3.743, 13.579, 10.591], [5.459, 7.692, 6.161], [7.5, 0.721, 10.155], [1.752, 3.009, 7.816], [1.521, 14.616, 13.904], [6.657, 4.295, 8.145], [8.385, 1.851, 2.633], [5.622, 0.968, 13.485], [7.541, 7.614, 9.698], [3.939, 4.139, 4.928], [9.57, 14.462, 6.313], [4.591, 0.54, 2.705], [14.242, 6.496, 8.044], [11.107, 5.592, 10.847], [13.167, 12.564, 13.77], [5.879, 13.345, 7.284], [1.925, 10.551, 13.225], [5.054, 10.037, 9.309], [10.695, 4.105, 6.111], [2.066, 13.249, 5.288], [1.125, 9.665, 9.237], [12.819, 1.807, 12.497], [9.74, 0.515, 13.794], [13.738, 0.959, 5.268], [3.745, 6.403, 9.385], [0.603, 13.663, 8.29], [0.701, 4.125, 14.504], [9.275, 6.267, 0.345]]}}, "structure_relaxed_by_dft": {"cubic_cell_side_angstrom": 14.784, "positions_angstrom": {"Ge": [[5.982, 3.383, 5.504], [4.095, 9.855, 0.07], [0.685, 1.575, 9.521], [1.492, 6.642, 6.281], [5.479, 2.4, 9.323], [5.15, 12.217, 0.035], [1.049, 1.844, 12.397], [6.34, 13.028, 10.16], [5.707, 10.526, 5.284], [13.561, 5.598, 13.089], [8.871, 14.043, 1.442], [1.996, 4.864, 2.549], [3.948, 11.868, 6.738], [8.986, 6.692, 11.981], [2.767, 8.754, 10.903], [13.496, 8.569, 4.861], [9.187, 9.128, 4.366], [3.286, 12.836, 13.213], [12.795, 0.237, 14.774], [13.907, 12.733, 4.083], [1.762, 10.065, 3.417], [14.369, 2.217, 1.058], [6.268, 14.214, 1.119], [8.164, 7.397, 5.969], [9.514, 6.632, 8.07], [3.212, 11.579, 9.144], [11.414, 7.916, 1.149], [13.637, 12.368, 11.127]], "Sb": [[7.501, 3.062, 14.392], [5.409, 6.697, 3.487], [9.359, 10.097, 9.923], [11.412, 4.108, 14.017], [4.465, 5.805, 11.484], [9.815, 11.905, 4.979], [11.159, 1.398, 4.227], [9.951, 3.036, 10.582], [7.199, 0.532, 4.746], [8.857, 2.657, 7.813], [1.006, 5.075, 9.711], [13.498, 3.868, 6.664], [10.633, 12.231, 13.282], [3.65, 2.182, 0.716], [8.206, 9.287, 14.567], [12.708, 14.28, 7.621]], "Te": [[2.935, 8.297, 1.884], [11.172, 7.363, 3.765], [7.766, 10.988, 7.077], [11.578, 13.574, 2.781], [7.194, 12.708, 3.662], [2.084, 6.688, 12.771], [7.779, 5.264, 4.267], [12.294, 3.571, 1.954], [12.895, 2.515, 9.104], [5.618, 8.086, 13.732], [12.667, 11.692, 6.298], [4.186, 1.091, 7.459], [5.405, 4.597, 0.666], [10.683, 10.452, 1.241], [7.203, 9.148, 2.495], [1.779, 9.401, 5.927], [14.69, 6.104, 4.104], [10.981, 12.814, 10.388], [3.656, 3.096, 11.151], [11.071, 8.881, 8.07], [1.301, 2.325, 3.116], [10.798, 9.121, 12.289], [2.971, 12.325, 2.968], [13.794, 7.431, 0.28], [13.5, 9.643, 11.393], [7.297, 11.777, 13.328], [13.989, 10.224, 2.718], [7.537, 4.239, 11.706], [3.719, 13.798, 10.726], [5.52, 7.913, 6.142], [7.344, 0.808, 10.341], [1.625, 3.253, 7.569], [1.72, 14.672, 14.349], [6.525, 4.515, 7.975], [8.557, 1.756, 2.517], [5.62, 0.977, 13.666], [7.602, 7.628, 9.707], [3.657, 4.741, 4.832], [9.728, 14.69, 6.368], [4.601, 0.586, 2.925], [14.035, 6.606, 8.053], [11.138, 5.589, 10.726], [13.432, 12.475, 13.951], [5.976, 13.611, 7.433], [2.031, 10.526, 13.331], [5.06, 10.022, 10.056], [10.587, 4.074, 6.035], [2.068, 13.337, 5.507], [0.966, 10.178, 9.437], [13.139, 1.572, 12.465], [10.116, 0.288, 13.965], [13.803, 0.985, 5.436], [3.291, 6.639, 8.962], [0.659, 13.882, 8.39], [0.882, 4.065, 14.229], [9.643, 6.178, 0.276]]}}, "run_times": ["melt and quench on a learned NEP in LAMMPS, and an anneal on PET-MAD-S 1.6, 6 runs (100 atoms): 822 to 1,520 s each on 4 vCPUs (AMD EPYC, Intel Xeon).", "r²SCAN+rVV10 relaxation in VASP, 5 runs (100 atoms): 903 to 1,529 s each on 16 vCPUs (AMD EPYC, Intel Xeon).", "r²SCAN response to a field in VASP, 3 runs (100 atoms): 2,218 to 4,909 s each on 16 vCPUs (AMD EPYC, Intel Xeon).", "r²SCAN+rVV10 force constants in VASP, 3 runs (100 atoms): 561 to 752 s each on 16 vCPUs (AMD EPYC).", "r²SCAN+rVV10 elastic constants in VASP, 5 runs (100 atoms): 1,566 to 2,157 s each on 16 vCPUs (AMD EPYC, Intel Xeon).", "HSE06 levels in VASP, 3 runs (100 atoms): 180 to 255 s each on 16 vCPUs (AMD EPYC, Intel Xeon).", "r²SCAN optical spectrum in VASP, 3 runs (100 atoms): 491 to 988 s each on 16 vCPUs (AMD EPYC, Intel Xeon)."]}